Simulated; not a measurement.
{"formula": "AgBiF4", "space_group": "I4_1md", "property": "refractive index and optical absorption", "method": {"name": "r²SCAN with spin–orbit coupling, by independent particles, with the shift that would give HSE06's gap without the coupling, and without excitons, local fields or phonons", "program": "dft", "known_error": "In our tests it missed 15 measured gaps of compounds of Tl, Pb or Bi by 0.4 eV on average, mostly too low, and eight refractive indices were 4% too high."}, "notes": ["Each transition is smeared by 0.1 eV, which limits how well an onset is placed.", "The remaining notes are on the crystal's structure and ground state.", "r²SCAN puts Cu's and Ag's filled d levels too high, so such a compound's gap is typically 1 to 2 eV too narrow, and can close.", "With spin–orbit coupling a gap in r²SCAN is usually too narrow, so it needn't be nearer the real one than the gap without."], "caution": "The crystal's structure or ground state is in some doubt; see the notes after the results.", "values": {"refractive_index_at_long_wavelengths": 1.69, "electronic_permittivity": 2.86, "refractive_index_at_589_nm": 1.73, "refractive_index_at_589_nm_by_polarisation": {"across c": 1.72, "along c": 1.74}, "birefringence_at_long_wavelengths": 0.023, "birefringence_at_589_nm": 0.023, "abbe_number": 27, "onset_of_direct_absorption_at_1_per_μm_eV": 4.28, "onset_above_band_gap_eV": 0.18, "onset_of_direct_absorption_at_10_per_μm_eV": 4.56, "direct_absorption_at_589_nm_per_μm": 0, "efficiency_of_an_ideal_solar_cell_0.5_μm_thick_by_direct_absorption_percent": 0.0}, "structure": {"cell": {"a": 7.656, "c": 7.494}, "sites": [["Ag", "4a", 0, 0, 0], ["Bi", "4a", 0, 0, 0.4922], ["F", "8b", 0, 0.1878, 0.2765], ["F", "8b", 0, 0.2035, 0.7362]], "relaxed_in": "r²SCAN", "starting_structure": "a calculated one from the Alexandria database"}, "ground_state": {"method": "r²SCAN", "program": "dft", "energy_above_hull_meV_per_atom": 92, "magnetic_order": "none"}, "notes_on_the_results": {"notes": ["Every transition is moved up by 1.43 eV, which without the coupling would make the least direct gap 4.93 eV, as in HSE06. The coupling narrows r²SCAN's least direct gap by 0.65 eV, to 2.86 eV, which the shift makes 4.28 eV. It narrows r²SCAN's band gap by 0.67 eV, and the same change turns the 4.78 eV in HSE06 into 4.10 eV.", "The polarisations' onsets lie close together: their spread, from where one reaches 1 per μm to where all do, is 0.02 eV.", "Up to 11 eV, the mean ε₂, smoothed by 0.1 eV, has 5 peaks, of which the lowest in energy and the most prominent are 1.5 at 5.0 eV, 2.1 at 6.1 eV, 2.3 at 6.7 eV and 3.0 at 8.6 eV.", "Without the coupling, by the same functional and shift, absorption would reach 1 per μm at 4.93 eV, which is 0.15 eV above its band gap of 4.78 eV; the index at 589 nm would be 1.69; the Abbe number would be 34.9; a film's efficiency would be 0.0%.", "HSE06's own gap with the coupling is 3.98 eV, where this spectrum takes 4.10.", "The remaining notes are on the crystal's structure and ground state.", "Another structure of this formula, one from Alexandria in space group P4/mmm, lies 73 meV per atom below the crystal."]}, "run_times": {"this_property": ["r²SCAN single point (12 atoms, 45 k-points): 7 s on 4 vCPUs (AMD EPYC).", "HSE06 single point with band energies (12 atoms, 3×3×3 k-mesh, bands at 6 k-points): 29 s on 16 vCPUs (AMD EPYC).", "r²SCAN+SOC single point with band energies (12 atoms, 45 k-points, with a search for the band edges over many further k-points): 18 s on 16 vCPUs (AMD EPYC).", "r²SCAN+SOC single point with independent-particle optics (12 atoms, 5×5×5 k-mesh, 20×20×20 k-mesh for the optics, 212 bands): 14 min on 16 vCPUs (AMD EPYC).", "r²SCAN single point with independent-particle optics (12 atoms, 5×5×5 k-mesh, 20×20×20 k-mesh for the optics, 106 bands): 2.1 min on 16 vCPUs (AMD EPYC).", "r²SCAN single point with independent-particle optics (12 atoms, 72 k-points, 36-point k-mesh for the optics, 106 bands, k·p interpolation between the k-points): 43 s on 4 vCPUs (AMD EPYC).", "Together these used 4.5 vCPU-hours."]}}